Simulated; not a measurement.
{"formula": "BaGe2", "space_group": "I4_1/amd", "property": "relaxed structure and ground state", "method": {"name": "optB86b-vdW", "program": "VASP 6.6.1", "in_general": "The crystal is relaxed with density functional theory in VASP, a plane-wave PAW code, using optB86b-vdW, a nonlocal van der Waals functional, with spin. DFT starts from a learned potential's guess (PET-MAD or PET-OMat) where that lies near the starting structure, and from the starting structure too where the guess goes far. A few collinear magnetic orders are tried wherever a moment survives, and the relaxation keeps the starting symmetry unless such an order lowers it. All this is at 0 K, for perfectly ordered crystals, without zero-point energy, spin–orbit coupling or a Hubbard U. VASP gives the energies, forces and stresses, and our own optimiser moves the atoms and the cell, with the stress corrected for the finite cutoff."}, "structure": {"origin_choice": 2, "cell": {"a": 4.754, "c": 14.763}, "sites": [["Ba", "4a", 0, 0.75, 0.125], ["Ge", "8e", 0, 0.25, 0.2916]], "relaxed_in": "optB86b-vdW", "starting_structure": "a measured one from the Crystallography Open Database", "before_relaxation": {"space_group": "I4_1/amd", "origin_choice": 2, "cell": {"a": 4.769, "c": 14.737}, "sites": [["Ba", "4a", 0, 0.75, 0.125], ["Ge", "8e", 0, 0.25, 0.2918]]}}, "values": {"volume_Å3_per_atom": 27.8, "density_g_per_cm3": 5.63, "formation_energy_eV_per_atom": -0.582, "band_gap_eV": 0.0, "magnetic_order": "none"}, "measured": ["Measured at an unlisted temperature: a = 4.769 Å and c = 14.737 Å (Zeitschrift für Naturforschung B 35, 397, 1980; COD 7221343). That crystal was made under high pressure. The relaxed volume is 0.5% smaller. In the measured cell, the relaxed fractional coordinates put every atom within 0.01 Å of its measured place."], "notes_on_the_results": {"notes": ["Relaxed BaGe₂: space group I4_1/amd, 6 atoms in the primitive cell, 27.80 Å³ per atom, 5.63 g/cm³", "Neighbours: Ba has 12 Ge (4 at 3.42 and 8 at 3.58 Å). Ge has 3 Ge (1 at 2.46 and 2 at 2.68 Å) and 6 Ba (2 at 3.42 and 4 at 3.58 Å).", "Formation energy: −0.582 eV per atom, from bcc Ba (space group Im-3m) and Ge (space group Fd-3m).", "Magnetism: no moments survive from a start with parallel spins.", "Band gap (optB86b-vdW): none, so it is a metal. The density of states at the Fermi level, averaged over about 0.1 eV, is 0.40 per eV per atom."]}, "run_times": {"this_calculation": ["VASP, optB86b-vdW single point, 2 runs (6 atoms): 32 s (32 k-points, spin-polarised, light settings) and 70 s (288 k-points) on 16 vCPUs.", "The learned potential PET-OMat, finite-difference Hessian to precondition DFT's relaxation (6 atoms): 9 s on 4 vCPUs (Intel Xeon).", "VASP, optB86b-vdW relaxation (6 atoms, 147 k-points, 4 steps): 2.5 min on 16 vCPUs (AMD EPYC).", "VASP, optB86b-vdW single point with band energies (6 atoms, 256 k-points, bands at 87 k-points): 1.7 min on 16 vCPUs (AMD EPYC).", "Together these used 96 vCPU-minutes."]}}